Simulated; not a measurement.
{"fragment": "Zn(C2H5)2", "formula": "ZnC4H10", "covered_by": "Cl*, 9 in the cell, or 8.0 a nm²", "face": "Mo(110)", "about": "Part of a network of reactions for the thermal atomic layer deposition of Mo on itself. The slab was cut from the crystal at rev-vdW-DF2's lattice (a = 3.149 Å), and is 6.7 Å thick, with its lowest 50% of atoms held. In rev-vdW-DF2's tests of this slab with Cl, CO and an adatom, a finer k-mesh than the energies' moved an energy of adsorption by up to 0.03 eV (1.5%), a wider cell (where the site was the same) by 0.02 eV (0.8%), and more held layers by 0.02 eV (0.9%), where the percentages are of those energies' mean size. ", "method": "Plane-wave PAW DFT in our DFT code. rev-vdW-DF2 made the structures and vibrations, from starts that learned potentials proposed, and r²SCAN+rVV10, optB88-vdW and RPBE are single points on those structures. optB88-vdW is close kin to rev-vdW-DF2, so their agreement shows little. RPBE has no dispersion, so it binds large fragments too weakly, to the slab and to each other. A star marks what is adsorbed. Energies are electronic, with no zero-point energy unless they say so. PET-MAD ran with D3 dispersion. The slab is Mo64, with its lowest 32 atoms held, in a cell of 1.12 nm² by 25 Å, with a dipole correction. Its k-mesh is 2×2 shifted for structures and 3×3 for energies, which are extrapolated from a Gaussian smearing of 0.2 eV. Each energy had a search for lower electronic states. rev-vdW-DF2's also tested for a magnet, and the other methods have spin only where it found one. In a bond or a structure the slab's atoms are marked (s) and the layer's (l), and z is from the slab's highest atom under the layer alone. Atoms count as bonded within 1.22 times the sum of their covalent radii plus 0.1 Å, and hollows of different stacking aren't told apart. Wavenumbers are with the slab held still, so by the reduced mass the stretch of a bond to one of its atoms is too low, by up to about half where that atom is much the lighter. The layer is held still too, so the stretch of a heavy atom's bond to one of its light atoms can be several times too low. The layer's copies are spectators, and whatever the equation names is added to them. Every structure has that same count, which stay whole on the slab but are arranged anew, and its energy is taken against the layer alone, as its own search arranged it, which needn't be the lowest way. What is added can squeeze the spectators into the rest of a small cell, which can cost more than on a wide face at this coverage. Only a metal atom that is added, bare or in a complex, may bond to spectators, and not if one of its ligands is their like. Any other bond to one counts as another species, and so as another step. Whether such a layer would form, or last at a process's temperature, isn't tested here.", "the_layer_alone_in_rev-vdW-DF2": {"copies_by_their_bonds": {"Cl to 3 Mo": 8, "Cl to 4 Mo": 1}}, "known_errors": ["Against 9 binding energies of H, O and small molecules on Ru, Rh and Ir, derived from measurements, the mean absolute error was 0.33 eV (29% of the mean size) in rev-vdW-DF2, 0.49 (43%) in r²SCAN+rVV10, 0.33 (29%) in optB88-vdW and 0.29 (25%) in RPBE. In rev-vdW-DF2, all of them were too strong. RPBE's error is mostly that of NH₃ and two alkanes, which it binds too weakly or not at all. In rev-vdW-DF2, 7 differences between them of over 0.2 eV (0.61 on average) were 25% off, and 100% had the right sign. So rev-vdW-DF2 missed our pass mark (0.2 eV and 25%, with differences under 50% off and 85% right in sign). Trends between faces are barely tested. No measured case had a halogen, a precursor or a large ligand, or was on Mo or a compound.", "In all 26 whole reactions that were checked against tabulated enthalpies (of metal halides, carbonyls and RuO₄), all four methods put the way from the gaseous precursor to the film too far uphill, by a mean 1.6 to 1.9 eV a molecule (47% to 57% of the mean size). Their spread doesn't show this error, and how it's shared among the steps is unknown.", "That check is of clean faces. Among spectators only two values were checked, water's binding among O on Ru and CO's barrier to burning among O on Rh (with 0.44 of a layer, against the measured 0.5), and the mean absolute error was 0.18 eV (20% of the mean size) in rev-vdW-DF2, 0.33 (37%) in r²SCAN+rVV10, 0.18 (21%) in optB88-vdW and 0.27 (30%) in RPBE. These are too few for a pass.", "A lower arrangement may exist. A fragment that is no step's reactant has seldom had such a start.", "Of 161 random states and tops on covered faces, a search twice as long from another seed found one lower by over 0.1 eV for 29 (18%), by 1.12 eV at most, and only a higher one for 25. It found one for 1 of the 2 that had none.", "In 14 random cases with no spin in the narrower cells, VASP's r²SCAN+rVV10 gave the saddles' heights over their two ends within 0.008 eV of this program's on average (1.0% of their mean size), and 0.04 eV at worst."], "search": "The learned potential PET-MAD relaxed 56 starts, and then 48 changes to the lowest. The starts brought the free molecule down onto the layer or into a hole in it, or took its poses from the clean face, so a lower form may lie behind a barrier. Another learned potential relaxed the lowest again. DFT relaxed 6 of the proposed structures.", "reaction": "Zn(C2H5)2(g) → Zn(C2H5)2*", "its_energy_eV": {"covered": {"rev-vdW-DF2": -0.55, "r²SCAN+rVV10": -0.91, "optB88-vdW": -0.52, "RPBE": 1.4, "range": "2.31 eV, 273% of their mean size (0.39 eV without RPBE)", "signs": "differ, but only by RPBE's"}, "clean": {"rev-vdW-DF2": -1.69, "r²SCAN+rVV10": -2.01, "optB88-vdW": -1.71, "RPBE": -0.44}}, "rise_from_the_clean_face_eV": {"rev-vdW-DF2": 1.14, "r²SCAN+rVV10": 1.1, "optB88-vdW": 1.19, "RPBE": 1.85, "range": "0.75 eV, 57% of their mean size (0.09 eV without RPBE)", "signs": "agree"}, "entrance": {"about": "A rough estimate of what it costs to get through the layer. PET-MAD pressed the molecule through the layer onto the slab and lifted it off in several ways, and DFT relaxed only the highest point of the lowest one or two, with the height of its centre held and springs that keep its bonds from stretching far, which can raise it. A point whose layer then moved by over 0.8 Å is passed over, so the easiest way in may be lower. It lay 3.2 Å from the slab. That is no saddle, it includes any rearranging of the layer, and the factor has no entropy.", "above_the_free_molecule_eV": {"r²SCAN+rVV10": 0.1, "optB88-vdW": 0.16, "RPBE": 1.7, "signs": "agree"}, "°C": [200, 300, 400], "log10_Boltzmann_factor": {"rev-vdW-DF2": [-2.6, -2.2, -1.9], "r²SCAN+rVV10": [-1.0, -0.8, -0.7], "optB88-vdW": [-1.7, -1.4, -1.2], "RPBE": [-18.1, -14.9, -12.7], "range": [17.1, 14.1, 12.0], "range_without_RPBE": [1.6, 1.4, 1.2]}}, "in_rev-vdW-DF2": {"bonded": "Zn to 4 Mo; C to 1 Mo; H to 1 Mo", "bonded_on_the_clean_face": "Zn to 4 Mo; C to 1 Mo; H to 1 Mo", "bonds_to_the_slab_Å": {"Zn1–Mo(s)": [2.79, 2.81, 2.81, 3.15], "C9–Mo(s)": [2.32], "H11–Mo(s)": [1.98]}, "own_bonds_Å": {"Zn1–C2": 2.0, "C2–C5": 1.53, "Zn1–C9": 2.17, "C9–H11": 1.17, "C9–C12": 1.52}, "bader_charge_e": -0.19, "bader_charges_e": {"Zn1": 0.48, "C2": -0.26, "C5": 0.04, "C9": -0.38, "C12": 0.03}, "work_function_eV": {"the_layer_alone": 4.59, "with_it": 4.53}, "wavenumbers_cm-1": "57 86 90 110 122 124 146 177 211 246 248 250 280 385 482 556 624 897 904 935 970 984 989 1131 1140 1213 1223 1344 1353 1362 1406 1426 1432 1443 1450 2255 2909 2921 2922 2939 2958 2979 2990 3001 3024", "to_the_nearest_spectators_Å": ["H11–Cl(l) 2.81", "H15–Cl(l) 2.94", "Zn1–Cl(l) 2.98"], "structure_Å": "Zn1 0.00 0.00 1.87; C2 0.68 -0.43 3.70; H3 1.56 -1.07 3.61; H4 1.03 0.54 4.10; C5 -0.35 -1.06 4.64; H6 -0.65 -2.06 4.29; H7 0.06 -1.19 5.66; H8 -1.27 -0.46 4.73; C9 -1.80 1.15 2.19; H10 -2.33 0.30 2.65; H11 -2.64 1.61 1.51; C12 -1.49 2.22 3.23; H13 -2.42 2.57 3.71; H14 -0.85 1.82 4.03; H15 -1.00 3.10 2.79; Mo(s) -0.76 -1.46 -0.41; Mo(s) -1.62 1.14 -0.12; Mo(s) 1.92 -1.37 -0.22; Mo(s) 1.10 1.19 -0.41; Cl(l) -5.42 1.89 1.66; Cl(l) 0.47 5.41 1.71; Cl(l) 1.57 2.52 1.66"}, "doubts": ["Some of these results are doubtful; see the notes after them."], "notes_on_the_results": {"doubts": ["In rev-vdW-DF2 1 of 5 starts of Zn(C2H5)2* on the clean face didn't stay as they were. The lowest of those became Zn(C2H5)* + C2H5*, 0.85 eV below the given state, which may be short-lived.", "On PET-MAD 19 of 112 starts of Zn(C2H5)2* on the clean face broke up, so it may split as it lands. Its state is only the lowest that stayed whole."]}, "run_times": ["a search for a fragment's layers with the learned potential PET-MAD (80 atoms): 1,005 s on 16 vCPUs (AMD EPYC).", "anneals by molecular dynamics, and relaxations with a learned potential, and not DFT (73 atoms): 76 s on one shared H100.", "relaxations with a learned potential, and not DFT, 2 runs (73 to 88 atoms): 2 to 4 s each on one shared H100.", "rev-vdW-DF2 relaxation of a slab in our DFT code, 11 runs (73 to 88 atoms): 45 to 286 s each on 16 vCPUs (AMD EPYC).", "rev-vdW-DF2 single point on a slab in our DFT code, with a search for lower electronic states, 8 runs (73 to 88 atoms): 20 to 451 s each on 16 vCPUs (AMD EPYC).", "a search for a fragment's poses with the learned potential PET-MAD (79 atoms): 769 s on 16 vCPUs (AMD EPYC).", "a search for a fragment's poses among spectators with the learned potential PET-MAD, 2 runs (88 atoms): 684 to 1,054 s each on 16 vCPUs (AMD EPYC, Intel Xeon).", "r²SCAN+rVV10 single point on a slab in our DFT code, with a search for lower electronic states, 4 runs (73 to 88 atoms): 122 to 323 s each on 16 vCPUs (AMD EPYC).", "optB88-vdW single point on a slab in our DFT code, with a search for lower electronic states, 4 runs (73 to 88 atoms): 48 to 98 s each on 16 vCPUs (AMD EPYC).", "RPBE single point on a slab in our DFT code, with a search for lower electronic states, 4 runs (73 to 88 atoms): 36 to 64 s each on 16 vCPUs (AMD EPYC).", "rev-vdW-DF2 force constants of an adsorbate by finite differences in our DFT code, 3 runs (88 atoms): 572 to 741 s each on 16 vCPUs (AMD EPYC).", "rev-vdW-DF2 relaxation with a molecule's height held in our DFT code, with the learned potential PET-MAD choosing the steps, 2 runs (88 atoms): 184 to 200 s each on 16 vCPUs (AMD EPYC)."]}